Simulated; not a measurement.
{"material": "amorphous Si₀.₇Hf₀.₃O₁.₇₁N₀.₁₉ on GaN", "family": "amorphous insulators on GaN and silicon carbide", "design": {"channel": "GaN", "host": "Si", "guest": "Hf", "share": 0.3, "nitrogen": 0.1}, "what": "one periodic stack of amorphous Si₀.₇Hf₀.₃O₁.₇₁N₀.₁₉ and GaN(0001), with two interfaces", "formula": "Ga120Hf12H18N128O77Si28", "method": "Quenched from the melt with the learned potential PET-MAD, and partly relaxed in r²SCAN with the channel's inner planes held. The barriers use this stack's line-up, HSE06 edges for the channel, and dielectric-dependent PBE0 edges for the vibrating glass. The channel is two mirrored halves, whose backs are capped with hydrogen and face each other across a gap.", "check_against_measurements": {"summary": "Barriers for holes were compared with 18 photoemission values from three groups, mostly of simple oxides on GaN. A change of insulator within one group's values was 0.63 eV off, against 1.03 eV for predicting no change, but among the metal oxides alone it was hardly better than predicting no change. Barriers for electrons failed the same check (1.6 eV off, no better than no change), and oxynitrides, the interface's own dipole and the other properties are unchecked.", "properties": {"barrier for holes": {"bar": "missed, with an error in a change of 0.63 eV, where 0.5 was allowed and predicting no change gives 1.03", "least_change_taken_as_resolved": "0.65 eV"}}, "failed": {"barrier for electrons": "an error in a change of 1.63 eV, against a bar of 0.50 and 1.60 for predicting no change"}}, "known_limit": "Against 12 measured cases on GaN and SiC, ten of this method's conduction edges were within about 0.8 eV, as often high as low. MgO's was about 3 eV too low, and that of an oxide of Al and Ti 1.5 eV too high. So a change in the barrier for electrons between insulators was no better than predicting none.", "caveats": ["By our own rule, a cell is partly crystallised if its cations' strongest Bragg peak is over half a perfect crystal's. Glassy ones have 0.15 to 0.4 of it, and some lie between.", "The hybrid's gaps of these glasses can miss those of real films by about 2 eV either way. Silica's is 9.9 eV against a measured 8.9 (Afanas'ev and Stesmans, 2000), and MgO's barriers on GaN are 2.3 eV for holes and 0.1 for electrons, against a measured 1.2 and 2.8 (Supardan and colleagues, 2019)."], "against_photoemission": "This very pair wasn't compared. In the check's SiO₂ on GaN, the barrier for holes is within 0.1 eV of the median of 2 series of measurements (whose values span 1.2 eV). Nitrogen moves the valence edge, and this design may miss by another amount.", "quench_ps": 13.8, "partly_crystallised": false, "strongest_bragg_peak_of_the_cations": 0.194, "barriers_ev": {"electrons": 3.539, "holes": 0.896}, "r2scan_gap_at_one_k_point_ev": 1.437, "largest_force_left_ev_angstrom": 0.062, "structure_from_learned_potential": {"lattice_angstrom": [[9.567, 5.524, 0.0], [-9.567, 5.524, 0.0], [0.0, 0.0, 46.568]], "sites_fractional": [["Ga", 0.0043, 0.4987, 0.6073], ["Ga", 0.1669, 0.8315, 0.5999], ["Ga", 0.9948, 0.9899, 0.5987], ["Ga", 0.1641, 0.3285, 0.5966], ["Ga", 0.3336, 0.665, 0.603], ["Ga", 0.3369, 0.1644, 0.6045], ["Ga", 0.4979, 0.4936, 0.6016], ["Ga", 0.6627, 0.8221, 0.6016], ["Ga", 0.4988, 0.9984, 0.6006], ["Ga", 0.6694, 0.3348, 0.6037], ["Ga", 0.8318, 0.658, 0.6006], ["Ga", 0.8219, 0.1503, 0.6042], ["N", 0.1664, 0.6618, 0.5897], ["N", 0.3327, 0.0002, 0.5882], ["N", 0.1656, 0.1607, 0.5898], ["N", 0.3302, 0.4963, 0.588], ["N", 0.4994, 0.83, 0.5882], ["N", 0.5, 0.3282, 0.5885], ["N", 0.6656, 0.6563, 0.5876], ["N", 0.8289, 0.9906, 0.5874], ["N", 0.6683, 0.1679, 0.5889], ["N", 0.8413, 0.4966, 0.5891], ["N", 0.9961, 0.8259, 0.5866], ["N", 0.9934, 0.3248, 0.5916], ["Ga", 0.1662, 0.665, 0.5473], ["Ga", 0.3337, 0.0008, 0.5465], ["Ga", 0.1676, 0.1651, 0.5462], ["Ga", 0.3346, 0.5013, 0.546], ["Ga", 0.5, 0.8329, 0.5466], ["Ga", 0.5005, 0.3325, 0.547], ["Ga", 0.667, 0.6655, 0.5462], ["Ga", 0.8319, 0.9989, 0.5461], ["Ga", 0.6672, 0.1677, 0.5471], ["Ga", 0.8347, 0.4992, 0.5472], ["Ga", 0.999, 0.8316, 0.5455], ["Ga", 0.9969, 0.3327, 0.5474], ["N", 0.0, 0.5, 0.533], ["N", 0.1667, 0.8333, 0.533], ["N", 0.0, 0.0, 0.533], ["N", 0.1667, 0.3333, 0.533], ["N", 0.3333, 0.6667, 0.533], ["N", 0.3333, 0.1667, 0.533], ["N", 0.5, 0.5, 0.533], ["N", 0.6667, 0.8333, 0.533], ["N", 0.5, 0.0, 0.533], ["N", 0.6667, 0.3333, 0.533], ["N", 0.8333, 0.6667, 0.533], ["N", 0.8333, 0.1667, 0.533], ["Ga", 0.0, 0.5, 0.491], ["Ga", 0.1667, 0.8333, 0.491], ["Ga", 0.0, 0.0, 0.491], ["Ga", 0.1667, 0.3333, 0.491], ["Ga", 0.3333, 0.6667, 0.491], ["Ga", 0.3333, 0.1667, 0.491], ["Ga", 0.5, 0.5, 0.491], ["Ga", 0.6667, 0.8333, 0.491], ["Ga", 0.5, 0.0, 0.491], ["Ga", 0.6667, 0.3333, 0.491], ["Ga", 0.8333, 0.6667, 0.491], ["Ga", 0.8333, 0.1667, 0.491], ["N", 0.1667, 0.6667, 0.4772], ["N", 0.3333, 1.0, 0.4772], ["N", 0.1667, 0.1667, 0.4772], ["N", 0.3333, 0.5, 0.4772], ["N", 0.5, 0.8333, 0.4772], ["N", 0.5, 0.3333, 0.4772], ["N", 0.6667, 0.6667, 0.4772], ["N", 0.8333, 1.0, 0.4772], ["N", 0.6667, 0.1667, 0.4772], ["N", 0.8333, 0.5, 0.4772], ["N", 0.0, 0.8333, 0.4772], ["N", 1.0, 0.3333, 0.4772], ["Ga", 0.1667, 0.6667, 0.4352], ["Ga", 0.3333, 1.0, 0.4352], ["Ga", 0.1667, 0.1667, 0.4352], ["Ga", 0.3333, 0.5, 0.4352], ["Ga", 0.5, 0.8333, 0.4352], ["Ga", 0.5, 0.3333, 0.4352], ["Ga", 0.6667, 0.6667, 0.4352], ["Ga", 0.8333, 1.0, 0.4352], ["Ga", 0.6667, 0.1667, 0.4352], ["Ga", 0.8333, 0.5, 0.4352], ["Ga", 0.0, 0.8333, 0.4352], ["Ga", 1.0, 0.3333, 0.4352], ["N", 0.0, 0.5, 0.4214], ["N", 0.1667, 0.8333, 0.4214], ["N", 0.0, 0.0, 0.4214], ["N", 0.1667, 0.3333, 0.4214], ["N", 0.3333, 0.6667, 0.4214], ["N", 0.3333, 0.1667, 0.4214], ["N", 0.5, 0.5, 0.4214], ["N", 0.6667, 0.8333, 0.4214], ["N", 0.5, 0.0, 0.4214], ["N", 0.6667, 0.3333, 0.4214], ["N", 0.8333, 0.6667, 0.4214], ["N", 0.8333, 0.1667, 0.4214], ["Ga", 0.0, 0.5, 0.3794], ["Ga", 0.1667, 0.8333, 0.3794], ["Ga", 0.0, 0.0, 0.3794], ["Ga", 0.1667, 0.3333, 0.3794], ["Ga", 0.3333, 0.6667, 0.3794], ["Ga", 0.3333, 0.1667, 0.3794], ["Ga", 0.5, 0.5, 0.3794], ["Ga", 0.6667, 0.8333, 0.3794], ["Ga", 0.5, 0.0, 0.3794], ["Ga", 0.6667, 0.3333, 0.3794], ["Ga", 0.8333, 0.6667, 0.3794], ["Ga", 0.8333, 0.1667, 0.3794], ["N", 0.1667, 0.6667, 0.3657], ["N", 0.3333, 1.0, 0.3657], ["N", 0.1667, 0.1667, 0.3657], ["N", 0.3333, 0.5, 0.3657], ["N", 0.5, 0.8333, 0.3657], ["N", 0.5, 0.3333, 0.3657], ["N", 0.6667, 0.6667, 0.3657], ["N", 0.8333, 1.0, 0.3657], ["N", 0.6667, 0.1667, 0.3657], ["N", 0.8333, 0.5, 0.3657], ["N", 0.0, 0.8333, 0.3657], ["N", 1.0, 0.3333, 0.3657], ["H", 0.3333, 1.0, 0.3438], ["H", 0.1667, 0.1667, 0.3438], ["H", 0.3333, 0.5, 0.3438], ["H", 0.5, 0.8333, 0.3438], ["H", 0.6667, 0.6667, 0.3438], ["H", 0.6667, 0.1667, 0.3438], ["H", 0.8333, 0.5, 0.3438], ["H", 0.0, 0.8333, 0.3438], ["H", 1.0, 0.3333, 0.3438], ["Ga", 0.9963, 0.4944, 0.9985], ["Ga", 0.1629, 0.8294, 0.0012], ["Ga", 0.0082, 0.9988, 0.9987], ["Ga", 0.1558, 0.3249, 0.9986], ["Ga", 0.3256, 0.6607, 0.0075], ["Ga", 0.3358, 0.1662, 0.0039], ["Ga", 0.4933, 0.4902, 1.0], ["Ga", 0.6622, 0.8374, 0.9995], ["Ga", 0.4972, 0.9933, 0.0057], ["Ga", 0.6658, 0.3272, 0.9964], ["Ga", 0.8235, 0.661, 0.9937], ["Ga", 0.8288, 0.1653, 0.0009], ["N", 0.1602, 0.6625, 0.0142], ["N", 0.331, 0.9952, 0.0158], ["N", 0.1694, 0.17, 0.0148], ["N", 0.3247, 0.4931, 0.0128], ["N", 0.4921, 0.8255, 0.0163], ["N", 0.5039, 0.3315, 0.0154], ["N", 0.6597, 0.6656, 0.011], ["N", 0.8378, 0.9999, 0.0124], ["N", 0.6592, 0.1613, 0.0146], ["N", 0.8297, 0.4985, 0.0107], ["N", 0.9911, 0.8243, 0.0124], ["N", 0.999, 0.3317, 0.015], ["Ga", 0.1637, 0.6658, 0.0566], ["Ga", 0.3326, 0.9995, 0.0572], ["Ga", 0.1663, 0.1675, 0.0562], ["Ga", 0.3321, 0.4965, 0.0561], ["Ga", 0.5006, 0.833, 0.0579], ["Ga", 0.5017, 0.3332, 0.0562], ["Ga", 0.6669, 0.6666, 0.0543], ["Ga", 0.8352, 0.0009, 0.055], ["Ga", 0.6669, 0.1683, 0.0563], ["Ga", 0.8323, 0.5001, 0.0538], ["Ga", 0.9971, 0.8315, 0.0547], ["Ga", 0.0007, 0.3338, 0.0559], ["N", 0.0, 0.5, 0.0695], ["N", 0.1667, 0.8333, 0.0695], ["N", 0.0, 0.0, 0.0695], ["N", 0.1667, 0.3333, 0.0695], ["N", 0.3333, 0.6667, 0.0695], ["N", 0.3333, 0.1667, 0.0695], ["N", 0.5, 0.5, 0.0695], ["N", 0.6667, 0.8333, 0.0695], ["N", 0.5, 0.0, 0.0695], ["N", 0.6667, 0.3333, 0.0695], ["N", 0.8333, 0.6667, 0.0695], ["N", 0.8333, 0.1667, 0.0695], ["Ga", 0.0, 0.5, 0.1115], ["Ga", 0.1667, 0.8333, 0.1115], ["Ga", 0.0, 0.0, 0.1115], ["Ga", 0.1667, 0.3333, 0.1115], ["Ga", 0.3333, 0.6667, 0.1115], ["Ga", 0.3333, 0.1667, 0.1115], ["Ga", 0.5, 0.5, 0.1115], ["Ga", 0.6667, 0.8333, 0.1115], ["Ga", 0.5, 0.0, 0.1115], ["Ga", 0.6667, 0.3333, 0.1115], ["Ga", 0.8333, 0.6667, 0.1115], ["Ga", 0.8333, 0.1667, 0.1115], ["N", 0.1667, 0.6667, 0.1253], ["N", 0.3333, 1.0, 0.1253], ["N", 0.1667, 0.1667, 0.1253], ["N", 0.3333, 0.5, 0.1253], ["N", 0.5, 0.8333, 0.1253], ["N", 0.5, 0.3333, 0.1253], ["N", 0.6667, 0.6667, 0.1253], ["N", 0.8333, 1.0, 0.1253], ["N", 0.6667, 0.1667, 0.1253], ["N", 0.8333, 0.5, 0.1253], ["N", 0.0, 0.8333, 0.1253], ["N", 1.0, 0.3333, 0.1253], ["Ga", 0.1667, 0.6667, 0.1673], ["Ga", 0.3333, 1.0, 0.1673], ["Ga", 0.1667, 0.1667, 0.1673], ["Ga", 0.3333, 0.5, 0.1673], ["Ga", 0.5, 0.8333, 0.1673], ["Ga", 0.5, 0.3333, 0.1673], ["Ga", 0.6667, 0.6667, 0.1673], ["Ga", 0.8333, 1.0, 0.1673], ["Ga", 0.6667, 0.1667, 0.1673], ["Ga", 0.8333, 0.5, 0.1673], ["Ga", 0.0, 0.8333, 0.1673], ["Ga", 1.0, 0.3333, 0.1673], ["N", 0.0, 0.5, 0.1811], ["N", 0.1667, 0.8333, 0.1811], ["N", 0.0, 0.0, 0.1811], ["N", 0.1667, 0.3333, 0.1811], ["N", 0.3333, 0.6667, 0.1811], ["N", 0.3333, 0.1667, 0.1811], ["N", 0.5, 0.5, 0.1811], ["N", 0.6667, 0.8333, 0.1811], ["N", 0.5, 0.0, 0.1811], ["N", 0.6667, 0.3333, 0.1811], ["N", 0.8333, 0.6667, 0.1811], ["N", 0.8333, 0.1667, 0.1811], ["Ga", 0.0, 0.5, 0.2231], ["Ga", 0.1667, 0.8333, 0.2231], ["Ga", 0.0, 0.0, 0.2231], ["Ga", 0.1667, 0.3333, 0.2231], ["Ga", 0.3333, 0.6667, 0.2231], ["Ga", 0.3333, 0.1667, 0.2231], ["Ga", 0.5, 0.5, 0.2231], ["Ga", 0.6667, 0.8333, 0.2231], ["Ga", 0.5, 0.0, 0.2231], ["Ga", 0.6667, 0.3333, 0.2231], ["Ga", 0.8333, 0.6667, 0.2231], ["Ga", 0.8333, 0.1667, 0.2231], ["N", 0.1667, 0.6667, 0.2368], ["N", 0.3333, 1.0, 0.2368], ["N", 0.1667, 0.1667, 0.2368], ["N", 0.3333, 0.5, 0.2368], ["N", 0.5, 0.8333, 0.2368], ["N", 0.5, 0.3333, 0.2368], ["N", 0.6667, 0.6667, 0.2368], ["N", 0.8333, 1.0, 0.2368], ["N", 0.6667, 0.1667, 0.2368], ["N", 0.8333, 0.5, 0.2368], ["N", 0.0, 0.8333, 0.2368], ["N", 1.0, 0.3333, 0.2368], ["H", 0.3333, 1.0, 0.2587], ["H", 0.1667, 0.1667, 0.2587], ["H", 0.3333, 0.5, 0.2587], ["H", 0.5, 0.8333, 0.2587], ["H", 0.6667, 0.6667, 0.2587], ["H", 0.6667, 0.1667, 0.2587], ["H", 0.8333, 0.5, 0.2587], ["H", 0.0, 0.8333, 0.2587], ["H", 1.0, 0.3333, 0.2587], ["O", 0.2006, 0.1309, 0.8586], ["Si", 0.1899, 0.6492, 0.7345], ["O", 0.6466, 0.971, 0.7329], ["N", 0.7389, 0.6399, 0.8898], ["O", 0.3616, 0.143, 0.9635], ["Si", 0.4666, 0.3078, 0.9495], ["O", 0.6831, 0.7877, 0.9274], ["Si", 0.0375, 0.1272, 0.9406], ["N", 0.8389, 0.9533, 0.6904], ["O", 0.2032, 0.8629, 0.9635], ["Si", 0.4414, 0.6623, 0.7663], ["O", 0.0735, 0.28, 0.9575], ["O", 0.6232, 0.9121, 0.9677], ["N", 0.7781, 0.0679, 0.6418], ["Hf", 0.7097, 0.3447, 0.7722], ["Hf", 0.5077, 0.4812, 0.7191], ["Si", 0.7737, 0.7572, 0.8627], ["N", 0.0922, 0.0406, 0.9619], ["O", 0.1603, 0.1293, 0.7995], ["Si", 0.4532, 0.1399, 0.7964], ["O", 0.2568, 0.4484, 0.8912], ["N", 0.5842, 0.6762, 0.749], ["O", 0.5541, 0.8627, 0.6757], ["Si", 0.7039, 0.9387, 0.9368], ["O", 0.1347, 0.4686, 0.8053], ["O", 0.0482, 0.1774, 0.6606], ["Hf", 0.7621, 0.6614, 0.7538], ["Si", 0.2971, 0.9718, 0.7424], ["Si", 0.214, 0.0006, 0.9495], ["O", 0.5053, 0.014, 0.6392], ["Si", 0.1224, 0.2668, 0.6898], ["O", 0.4161, 0.7322, 0.8881], ["O", 0.6925, 0.3905, 0.6409], ["O", 0.4059, 0.0762, 0.8278], ["Hf", 0.6568, 0.8034, 0.7088], ["O", 0.0425, 0.5054, 0.6461], ["O", 0.6515, 0.4528, 0.7434], ["O", 0.4923, 0.628, 0.6886], ["O", 0.5354, 0.3821, 0.6843], ["O", 0.4573, 0.4705, 0.6399], ["O", 0.6808, 0.2238, 0.738], ["O", 0.2921, 0.3415, 0.684], ["O", 0.6266, 0.7491, 0.6382], ["O", 0.8876, 0.4774, 0.6907], ["O", 0.0358, 0.4944, 0.9603], ["O", 0.3868, 0.5368, 0.7894], ["Si", 0.1513, 0.1862, 0.83], ["Si", 0.1157, 0.717, 0.8573], ["Hf", 0.3213, 0.3136, 0.8838], ["O", 0.5087, 0.4186, 0.8664], ["O", 0.066, 0.3743, 0.6929], ["O", 0.3614, 0.3514, 0.7441], ["Si", 0.2836, 0.4953, 0.817], ["O", 0.145, 0.8576, 0.6373], ["Hf", 0.9897, 0.9371, 0.7138], ["O", 0.8769, 0.3296, 0.7838], ["O", 0.416, 0.2952, 0.9173], ["O", 0.5256, 0.9193, 0.8432], ["O", 0.0166, 0.8221, 0.6853], ["O", 0.546, 0.3087, 0.796], ["O", 0.9013, 0.3013, 0.9152], ["O", 0.4245, 0.4132, 0.965], ["Si", 0.8558, 0.6008, 0.8236], ["Si", 0.4882, 0.7663, 0.856], ["O", 0.0024, 0.1684, 0.8374], ["O", 0.2351, 0.0008, 0.9157], ["Si", 0.6005, 0.0864, 0.7194], ["O", 0.768, 0.1706, 0.8592], ["O", 0.8645, 0.6743, 0.6419], ["O", 0.8858, 0.9238, 0.8684], ["O", 0.6533, 0.0115, 0.9144], ["Hf", 0.645, 0.9834, 0.7774], ["O", 0.2117, 0.8001, 0.7449], ["Si", 0.2747, 0.5877, 0.8768], ["O", 0.8149, 0.5649, 0.789], ["Si", 0.4256, 0.9883, 0.8532], ["O", 0.8159, 0.7212, 0.8315], ["N", 0.3513, 0.6185, 0.8424], ["O", 0.0843, 0.1591, 0.7165], ["Si", 0.8939, 0.0351, 0.6592], ["N", 0.3354, 0.0777, 0.7704], ["O", 0.3333, 0.6429, 0.7404], ["Hf", 0.7526, 0.5174, 0.6737], ["O", 0.7573, 0.4772, 0.8456], ["O", 0.2731, 0.8473, 0.8538], ["O", 0.653, 0.1225, 0.6868], ["O", 0.1922, 0.0201, 0.7275], ["O", 0.1548, 0.6317, 0.7002], ["Si", 0.6701, 0.4698, 0.8756], ["O", 0.9433, 0.8516, 0.9199], ["Si", 0.4045, 0.3374, 0.6607], ["Si", 0.0412, 0.3939, 0.7763], ["O", 0.0705, 0.5216, 0.7532], ["O", 0.3488, 0.6604, 0.6421], ["O", 0.7842, 0.646, 0.9547], ["O", 0.3419, 0.1935, 0.6436], ["O", 0.6168, 0.3312, 0.9588], ["O", 0.9522, 0.9406, 0.6393], ["O", 0.432, 0.0064, 0.7219], ["O", 0.1334, 0.5981, 0.8748], ["Si", 0.4916, 0.705, 0.6581], ["O", 0.6888, 0.3692, 0.8971], ["O", 0.8174, 0.2458, 0.9679], ["O", 0.034, 0.7808, 0.8735], ["O", 0.8697, 0.0438, 0.9429], ["N", 0.7385, 0.6609, 0.7079], ["O", 0.776, 0.9836, 0.8035], ["Si", 0.7878, 0.7227, 0.9245], ["O", 0.4783, 0.8051, 0.7831], ["O", 0.2677, 0.3546, 0.8327], ["O", 0.9072, 0.8631, 0.7511], ["O", 0.1061, 0.1567, 0.909], ["O", 0.0207, 0.6502, 0.828], ["O", 0.4959, 0.0842, 0.8802], ["Hf", 0.7011, 0.1952, 0.8958], ["Si", 0.0022, 0.8248, 0.6516], ["Si", 0.9529, 0.3371, 0.9474], ["O", 0.5905, 0.1169, 0.7892], ["Hf", 0.0779, 0.9631, 0.8899], ["O", 0.0889, 0.2861, 0.7651], ["Si", 0.0393, 0.4986, 0.6809], ["Hf", 0.2014, 0.1831, 0.758], ["O", 0.6451, 0.7883, 0.8541], ["Si", 0.6236, 0.0212, 0.6596], ["Hf", 0.8093, 0.0339, 0.8444]]}, "structure_after_r2scan": {"lattice_angstrom": [[9.567, 5.524, 0.0], [-9.567, 5.524, 0.0], [0.0, 0.0, 46.568]], "sites_fractional": [["Ga", 0.0075, 0.5028, 0.6072], ["Ga", 0.1698, 0.8355, 0.6001], ["Ga", 0.9974, 0.9938, 0.599], ["Ga", 0.1671, 0.3318, 0.5976], ["Ga", 0.3365, 0.6689, 0.6033], ["Ga", 0.34, 0.1681, 0.6051], ["Ga", 0.5008, 0.4967, 0.6019], ["Ga", 0.6657, 0.8259, 0.6018], ["Ga", 0.5025, 0.003, 0.6009], ["Ga", 0.6724, 0.3394, 0.6041], ["Ga", 0.8352, 0.662, 0.6014], ["Ga", 0.8252, 0.1553, 0.6043], ["N", 0.1696, 0.6661, 0.5896], ["N", 0.3361, 0.0041, 0.5883], ["N", 0.1684, 0.1641, 0.5898], ["N", 0.3329, 0.4998, 0.5884], ["N", 0.5024, 0.8342, 0.5883], ["N", 0.5024, 0.3314, 0.5886], ["N", 0.6686, 0.6599, 0.5879], ["N", 0.8315, 0.9946, 0.5876], ["N", 0.6716, 0.1724, 0.5888], ["N", 0.8446, 0.5013, 0.5892], ["N", 0.9984, 0.8296, 0.5867], ["N", 0.9969, 0.3289, 0.5914], ["Ga", 0.1665, 0.6657, 0.5475], ["Ga", 0.3342, 0.0014, 0.5467], ["Ga", 0.168, 0.1657, 0.5465], ["Ga", 0.3346, 0.5016, 0.5463], ["Ga", 0.5003, 0.8336, 0.5468], ["Ga", 0.5008, 0.3328, 0.5472], ["Ga", 0.6674, 0.6658, 0.5465], ["Ga", 0.8321, 0.9993, 0.5463], ["Ga", 0.6677, 0.1685, 0.5472], ["Ga", 0.8351, 0.4999, 0.5475], ["Ga", 0.9991, 0.8318, 0.5457], ["Ga", 0.9975, 0.3331, 0.5476], ["N", 0.0, 0.5, 0.533], ["N", 0.1667, 0.8333, 0.533], ["N", 0.0, 0.0, 0.533], ["N", 0.1667, 0.3333, 0.533], ["N", 0.3333, 0.6667, 0.533], ["N", 0.3333, 0.1667, 0.533], ["N", 0.5, 0.5, 0.533], ["N", 0.6667, 0.8333, 0.533], ["N", 0.5, 0.0, 0.533], ["N", 0.6667, 0.3333, 0.533], ["N", 0.8333, 0.6667, 0.533], ["N", 0.8333, 0.1667, 0.533], ["Ga", 0.0, 0.5, 0.491], ["Ga", 0.1667, 0.8333, 0.491], ["Ga", 0.0, 0.0, 0.491], ["Ga", 0.1667, 0.3333, 0.491], ["Ga", 0.3333, 0.6667, 0.491], ["Ga", 0.3333, 0.1667, 0.491], ["Ga", 0.5, 0.5, 0.491], ["Ga", 0.6667, 0.8333, 0.491], ["Ga", 0.5, 0.0, 0.491], ["Ga", 0.6667, 0.3333, 0.491], ["Ga", 0.8333, 0.6667, 0.491], ["Ga", 0.8333, 0.1667, 0.491], ["N", 0.1667, 0.6667, 0.4772], ["N", 0.3333, 1.0, 0.4772], ["N", 0.1667, 0.1667, 0.4772], ["N", 0.3333, 0.5, 0.4772], ["N", 0.5, 0.8333, 0.4772], ["N", 0.5, 0.3333, 0.4772], ["N", 0.6667, 0.6667, 0.4772], ["N", 0.8333, 1.0, 0.4772], ["N", 0.6667, 0.1667, 0.4772], ["N", 0.8333, 0.5, 0.4772], ["N", 0.0, 0.8333, 0.4772], ["N", 1.0, 0.3333, 0.4772], ["Ga", 0.1667, 0.6667, 0.4352], ["Ga", 0.3333, 1.0, 0.4352], ["Ga", 0.1667, 0.1667, 0.4352], ["Ga", 0.3333, 0.5, 0.4352], ["Ga", 0.5, 0.8333, 0.4352], ["Ga", 0.5, 0.3333, 0.4352], ["Ga", 0.6667, 0.6667, 0.4352], ["Ga", 0.8333, 1.0, 0.4352], ["Ga", 0.6667, 0.1667, 0.4352], ["Ga", 0.8333, 0.5, 0.4352], ["Ga", 0.0, 0.8333, 0.4352], ["Ga", 1.0, 0.3333, 0.4352], ["N", 0.0, 0.5, 0.4214], ["N", 0.1667, 0.8333, 0.4214], ["N", 0.0, 0.0, 0.4214], ["N", 0.1667, 0.3333, 0.4214], ["N", 0.3333, 0.6667, 0.4214], ["N", 0.3333, 0.1667, 0.4214], ["N", 0.5, 0.5, 0.4214], ["N", 0.6667, 0.8333, 0.4214], ["N", 0.5, 0.0, 0.4214], ["N", 0.6667, 0.3333, 0.4214], ["N", 0.8333, 0.6667, 0.4214], ["N", 0.8333, 0.1667, 0.4214], ["Ga", 0.0, 0.5, 0.3794], ["Ga", 0.1667, 0.8333, 0.3794], ["Ga", 0.0, 0.0, 0.3794], ["Ga", 0.1667, 0.3333, 0.3794], ["Ga", 0.3333, 0.6667, 0.3794], ["Ga", 0.3333, 0.1667, 0.3794], ["Ga", 0.5, 0.5, 0.3794], ["Ga", 0.6667, 0.8333, 0.3794], ["Ga", 0.5, 0.0, 0.3794], ["Ga", 0.6667, 0.3333, 0.3794], ["Ga", 0.8333, 0.6667, 0.3794], ["Ga", 0.8333, 0.1667, 0.3794], ["N", 0.1667, 0.6667, 0.3657], ["N", 0.3333, 1.0, 0.3657], ["N", 0.1667, 0.1667, 0.3657], ["N", 0.3333, 0.5, 0.3657], ["N", 0.5, 0.8333, 0.3657], ["N", 0.5, 0.3333, 0.3657], ["N", 0.6667, 0.6667, 0.3657], ["N", 0.8333, 1.0, 0.3657], ["N", 0.6667, 0.1667, 0.3657], ["N", 0.8333, 0.5, 0.3657], ["N", 0.0, 0.8333, 0.3657], ["N", 1.0, 0.3333, 0.3657], ["H", 0.3333, 1.0, 0.3438], ["H", 0.1667, 0.1667, 0.3438], ["H", 0.3333, 0.5, 0.3438], ["H", 0.5, 0.8333, 0.3438], ["H", 0.6667, 0.6667, 0.3438], ["H", 0.6667, 0.1667, 0.3438], ["H", 0.8333, 0.5, 0.3438], ["H", 0.0, 0.8333, 0.3438], ["H", 1.0, 0.3333, 0.3438], ["Ga", 0.9979, 0.5007, 0.9992], ["Ga", 0.1663, 0.8361, 0.0005], ["Ga", 0.0088, 0.0038, 0.9988], ["Ga", 0.1572, 0.3285, 0.999], ["Ga", 0.3257, 0.6629, 0.0073], ["Ga", 0.339, 0.1697, 0.0036], ["Ga", 0.4951, 0.4948, 0.0003], ["Ga", 0.6617, 0.8435, 0.0001], ["Ga", 0.5055, 0.9947, 0.0019], ["Ga", 0.6699, 0.3309, 0.9954], ["Ga", 0.8251, 0.6687, 0.9934], ["Ga", 0.831, 0.1733, 0.0008], ["N", 0.1625, 0.6688, 0.0143], ["N", 0.3381, 0.9994, 0.0146], ["N", 0.1718, 0.1732, 0.015], ["N", 0.3256, 0.496, 0.0133], ["N", 0.4918, 0.8262, 0.0167], ["N", 0.5061, 0.3356, 0.0151], ["N", 0.6613, 0.6714, 0.011], ["N", 0.8381, 0.0052, 0.0124], ["N", 0.6604, 0.1647, 0.0146], ["N", 0.8302, 0.5045, 0.0105], ["N", 0.9937, 0.8297, 0.0123], ["N", 0.0016, 0.3371, 0.0154], ["Ga", 0.1639, 0.6667, 0.0564], ["Ga", 0.3343, 0.9998, 0.0561], ["Ga", 0.1669, 0.1679, 0.0561], ["Ga", 0.3319, 0.497, 0.0561], ["Ga", 0.5002, 0.8338, 0.0578], ["Ga", 0.502, 0.3335, 0.0559], ["Ga", 0.6672, 0.6675, 0.0542], ["Ga", 0.8353, 0.0017, 0.0549], ["Ga", 0.6658, 0.1679, 0.0559], ["Ga", 0.8315, 0.5007, 0.0535], ["Ga", 0.9974, 0.8319, 0.0545], ["Ga", 0.0007, 0.3341, 0.0561], ["N", 0.0, 0.5, 0.0695], ["N", 0.1667, 0.8333, 0.0695], ["N", 0.0, 0.0, 0.0695], ["N", 0.1667, 0.3333, 0.0695], ["N", 0.3333, 0.6667, 0.0695], ["N", 0.3333, 0.1667, 0.0695], ["N", 0.5, 0.5, 0.0695], ["N", 0.6667, 0.8333, 0.0695], ["N", 0.5, 0.0, 0.0695], ["N", 0.6667, 0.3333, 0.0695], ["N", 0.8333, 0.6667, 0.0695], ["N", 0.8333, 0.1667, 0.0695], ["Ga", 0.0, 0.5, 0.1115], ["Ga", 0.1667, 0.8333, 0.1115], ["Ga", 0.0, 0.0, 0.1115], ["Ga", 0.1667, 0.3333, 0.1115], ["Ga", 0.3333, 0.6667, 0.1115], ["Ga", 0.3333, 0.1667, 0.1115], ["Ga", 0.5, 0.5, 0.1115], ["Ga", 0.6667, 0.8333, 0.1115], ["Ga", 0.5, 0.0, 0.1115], ["Ga", 0.6667, 0.3333, 0.1115], ["Ga", 0.8333, 0.6667, 0.1115], ["Ga", 0.8333, 0.1667, 0.1115], ["N", 0.1667, 0.6667, 0.1253], ["N", 0.3333, 1.0, 0.1253], ["N", 0.1667, 0.1667, 0.1253], ["N", 0.3333, 0.5, 0.1253], ["N", 0.5, 0.8333, 0.1253], ["N", 0.5, 0.3333, 0.1253], ["N", 0.6667, 0.6667, 0.1253], ["N", 0.8333, 1.0, 0.1253], ["N", 0.6667, 0.1667, 0.1253], ["N", 0.8333, 0.5, 0.1253], ["N", 0.0, 0.8333, 0.1253], ["N", 1.0, 0.3333, 0.1253], ["Ga", 0.1667, 0.6667, 0.1673], ["Ga", 0.3333, 1.0, 0.1673], ["Ga", 0.1667, 0.1667, 0.1673], ["Ga", 0.3333, 0.5, 0.1673], ["Ga", 0.5, 0.8333, 0.1673], ["Ga", 0.5, 0.3333, 0.1673], ["Ga", 0.6667, 0.6667, 0.1673], ["Ga", 0.8333, 1.0, 0.1673], ["Ga", 0.6667, 0.1667, 0.1673], ["Ga", 0.8333, 0.5, 0.1673], ["Ga", 0.0, 0.8333, 0.1673], ["Ga", 1.0, 0.3333, 0.1673], ["N", 0.0, 0.5, 0.1811], ["N", 0.1667, 0.8333, 0.1811], ["N", 0.0, 0.0, 0.1811], ["N", 0.1667, 0.3333, 0.1811], ["N", 0.3333, 0.6667, 0.1811], ["N", 0.3333, 0.1667, 0.1811], ["N", 0.5, 0.5, 0.1811], ["N", 0.6667, 0.8333, 0.1811], ["N", 0.5, 0.0, 0.1811], ["N", 0.6667, 0.3333, 0.1811], ["N", 0.8333, 0.6667, 0.1811], ["N", 0.8333, 0.1667, 0.1811], ["Ga", 0.0, 0.5, 0.2231], ["Ga", 0.1667, 0.8333, 0.2231], ["Ga", 0.0, 0.0, 0.2231], ["Ga", 0.1667, 0.3333, 0.2231], ["Ga", 0.3333, 0.6667, 0.2231], ["Ga", 0.3333, 0.1667, 0.2231], ["Ga", 0.5, 0.5, 0.2231], ["Ga", 0.6667, 0.8333, 0.2231], ["Ga", 0.5, 0.0, 0.2231], ["Ga", 0.6667, 0.3333, 0.2231], ["Ga", 0.8333, 0.6667, 0.2231], ["Ga", 0.8333, 0.1667, 0.2231], ["N", 0.1667, 0.6667, 0.2368], ["N", 0.3333, 1.0, 0.2368], ["N", 0.1667, 0.1667, 0.2368], ["N", 0.3333, 0.5, 0.2368], ["N", 0.5, 0.8333, 0.2368], ["N", 0.5, 0.3333, 0.2368], ["N", 0.6667, 0.6667, 0.2368], ["N", 0.8333, 1.0, 0.2368], ["N", 0.6667, 0.1667, 0.2368], ["N", 0.8333, 0.5, 0.2368], ["N", 0.0, 0.8333, 0.2368], ["N", 1.0, 0.3333, 0.2368], ["H", 0.3333, 1.0, 0.2587], ["H", 0.1667, 0.1667, 0.2587], ["H", 0.3333, 0.5, 0.2587], ["H", 0.5, 0.8333, 0.2587], ["H", 0.6667, 0.6667, 0.2587], ["H", 0.6667, 0.1667, 0.2587], ["H", 0.8333, 0.5, 0.2587], ["H", 0.0, 0.8333, 0.2587], ["H", 1.0, 0.3333, 0.2587], ["O", 0.2015, 0.159, 0.8596], ["Si", 0.1992, 0.6645, 0.7339], ["O", 0.6451, 0.9725, 0.7311], ["N", 0.7344, 0.6672, 0.89], ["O", 0.3573, 0.1539, 0.963], ["Si", 0.4654, 0.318, 0.949], ["O", 0.6739, 0.8077, 0.9311], ["Si", 0.0295, 0.1377, 0.9414], ["N", 0.8463, 0.9639, 0.6907], ["O", 0.1987, 0.8743, 0.9628], ["Si", 0.4572, 0.6929, 0.7662], ["O", 0.0713, 0.292, 0.9585], ["O", 0.6155, 0.9377, 0.9705], ["N", 0.7855, 0.0798, 0.6424], ["Hf", 0.7074, 0.3584, 0.7744], ["Hf", 0.5118, 0.4909, 0.7198], ["Si", 0.7705, 0.7818, 0.862], ["N", 0.0871, 0.0508, 0.9619], ["O", 0.1791, 0.1571, 0.8007], ["Si", 0.4529, 0.1607, 0.7984], ["O", 0.2631, 0.4784, 0.8922], ["N", 0.5902, 0.6856, 0.7485], ["O", 0.561, 0.8761, 0.6755], ["Si", 0.6966, 0.9616, 0.939], ["O", 0.1377, 0.4884, 0.8043], ["O", 0.056, 0.1886, 0.6605], ["Hf", 0.7683, 0.6721, 0.7535], ["Si", 0.3014, 0.9833, 0.7429], ["Si", 0.2092, 0.0123, 0.9489], ["O", 0.5141, 0.0288, 0.6392], ["Si", 0.13, 0.2779, 0.6897], ["O", 0.4203, 0.7611, 0.8881], ["O", 0.6974, 0.4018, 0.6407], ["O", 0.3993, 0.1046, 0.8301], ["Hf", 0.663, 0.8141, 0.7085], ["O", 0.0509, 0.5163, 0.6457], ["O", 0.6577, 0.4587, 0.7432], ["O", 0.4987, 0.6394, 0.6886], ["O", 0.5423, 0.3916, 0.6848], ["O", 0.4631, 0.4778, 0.6401], ["O", 0.6736, 0.2037, 0.7435], ["O", 0.2997, 0.3508, 0.6843], ["O", 0.6325, 0.7592, 0.6386], ["O", 0.8966, 0.4883, 0.6903], ["O", 0.0428, 0.5119, 0.961], ["O", 0.397, 0.5714, 0.7903], ["Si", 0.1593, 0.2154, 0.8302], ["Si", 0.1145, 0.7418, 0.8589], ["Hf", 0.3236, 0.3411, 0.8842], ["O", 0.5098, 0.4428, 0.8673], ["O", 0.0766, 0.3877, 0.6925], ["O", 0.3662, 0.3652, 0.745], ["Si", 0.2879, 0.5235, 0.8169], ["O", 0.1507, 0.868, 0.6372], ["Hf", 0.9984, 0.9498, 0.7144], ["O", 0.8806, 0.3437, 0.7826], ["O", 0.4116, 0.3082, 0.9171], ["O", 0.5218, 0.9467, 0.8433], ["O", 0.0278, 0.8377, 0.6856], ["O", 0.5404, 0.3302, 0.796], ["O", 0.9019, 0.3191, 0.9163], ["O", 0.4301, 0.4275, 0.9648], ["Si", 0.8566, 0.6218, 0.8245], ["Si", 0.4874, 0.7946, 0.8554], ["O", 0.0077, 0.1943, 0.8359], ["O", 0.2275, 0.0149, 0.9151], ["Si", 0.5979, 0.0866, 0.7191], ["O", 0.7733, 0.1932, 0.8607], ["O", 0.8718, 0.6848, 0.6424], ["O", 0.8851, 0.9487, 0.8668], ["O", 0.6501, 0.038, 0.9168], ["Hf", 0.66, 0.0317, 0.7753], ["O", 0.2124, 0.8114, 0.7447], ["Si", 0.2776, 0.616, 0.8774], ["O", 0.8154, 0.5773, 0.7902], ["Si", 0.4235, 0.015, 0.8544], ["O", 0.8134, 0.741, 0.8314], ["N", 0.3484, 0.6461, 0.8426], ["O", 0.089, 0.1713, 0.7165], ["Si", 0.9011, 0.0458, 0.6597], ["N", 0.3435, 0.0882, 0.771], ["O", 0.3464, 0.6675, 0.7403], ["Hf", 0.759, 0.5272, 0.6742], ["O", 0.7586, 0.5002, 0.8469], ["O", 0.2699, 0.8753, 0.8556], ["O", 0.6567, 0.1368, 0.6872], ["O", 0.1987, 0.035, 0.7283], ["O", 0.1653, 0.6457, 0.6994], ["Si", 0.6712, 0.4953, 0.8765], ["O", 0.9323, 0.8843, 0.9191], ["Si", 0.4124, 0.346, 0.6612], ["Si", 0.046, 0.4085, 0.7755], ["O", 0.079, 0.5326, 0.7514], ["O", 0.3552, 0.6715, 0.6422], ["O", 0.7895, 0.6705, 0.9543], ["O", 0.3486, 0.202, 0.6439], ["O", 0.6142, 0.3368, 0.9583], ["O", 0.9589, 0.9509, 0.6395], ["O", 0.4305, 0.0151, 0.7207], ["O", 0.1356, 0.6253, 0.8766], ["Si", 0.4978, 0.7178, 0.6585], ["O", 0.6925, 0.3967, 0.8982], ["O", 0.8216, 0.2706, 0.9697], ["O", 0.0273, 0.8003, 0.8751], ["O", 0.8619, 0.0615, 0.9466], ["N", 0.7457, 0.6684, 0.708], ["O", 0.7844, 0.0201, 0.8014], ["Si", 0.7832, 0.7482, 0.9249], ["O", 0.5029, 0.8428, 0.7808], ["O", 0.2726, 0.3839, 0.8334], ["O", 0.9124, 0.8732, 0.7512], ["O", 0.0964, 0.1735, 0.9098], ["O", 0.0219, 0.6742, 0.8294], ["O", 0.4982, 0.1105, 0.8814], ["Hf", 0.7023, 0.2201, 0.8964], ["Si", 0.0094, 0.836, 0.6521], ["Si", 0.9561, 0.3552, 0.9481], ["O", 0.5975, 0.1459, 0.7956], ["Hf", 0.0736, 0.9869, 0.8893], ["O", 0.0933, 0.2987, 0.7653], ["Si", 0.0493, 0.5115, 0.6807], ["Hf", 0.207, 0.1971, 0.7587], ["O", 0.6442, 0.8152, 0.8525], ["Si", 0.6313, 0.0354, 0.66], ["Hf", 0.8139, 0.0618, 0.8426]]}, "definitions": "The barrier for holes is the channel's valence edge less the insulator's, and that for electrons is the insulator's conduction edge less the channel's. By our own rule, the glass's valence edge passes over one filled level for every 20 anions, which in oxides usually puts it 0.2 to 0.7 eV under the highest, and with nitrogen can put it further. Its conduction edge passes over up to as many empty levels that are spread over fewer than ten atoms.", "run_times": ["r²SCAN and HSE06 on the channel's crystal (4 atoms): 11 s on 16 vCPUs (Intel Xeon).", "melt, quench and vibrations of the glass with PET-MAD, 6 runs (116 atoms): 943 to 2,788 s each on 4 vCPUs (AMD EPYC, Intel Xeon).", "r²SCAN relaxation of the glass in the DFT code, 6 runs (116 atoms): 164 to 532 s each on 16 vCPUs (AMD EPYC, Intel Xeon).", "levels of the glass in the DFT code, once with HSE06 and twice with dielectric-dependent PBE0, 6 runs (116 atoms): 365 to 622 s each on 16 vCPUs (AMD EPYC, Intel Xeon).", "melt and quench of the insulator on the channel with PET-MAD, 10 runs (293 atoms): 816 to 1,824 s each on 16 vCPUs (AMD EPYC, Intel Xeon).", "r²SCAN relaxation of the stack in the DFT code, 10 runs (383 atoms): 462 to 1,471 s each on 16 vCPUs (Intel Xeon)."]}